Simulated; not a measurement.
{"material": "amorphous In₅₄Sn₃₂Ga₁₄ oxide", "nominal_atomic_percent": {"Ga": 5.26, "In": 20.3, "O": 62.41, "Sn": 12.03}, "how_its_cells_were_made": "The learned potential PET-MAD-S 1.6 cooled 6 melts of about 100 atoms (starting temperature 3600 to 4100 K) at 78 to 89 K/ps, with its pressure corrected to DFT's, to 45% of their starting temperature, and then to 300 K in a few ps. VASP, in r²SCAN+rVV10 without spin, then relaxed each glass's atoms and volume at 0 K. Springs kept the hot anions from pairing. So fast a quench leaves more disorder than a real glass has, and the composition may really crystallise or unmix.", "cell": "Number 5 of 6. One cell's values scatter about the glass's.", "atoms_in_the_cell": {"Ga": 5, "In": 21, "O": 63, "Sn": 12}, "structure": {"method": "A learned potential's quench, last relaxed in r²SCAN+rVV10 by our DFT code.", "cubic_cell_side_angstrom": 10.871, "positions_angstrom": {"Ga": [[0.87, 6.35, 4.45], [10.79, 10.11, 7.69], [7.94, 9.03, 9.05], [1.82, 3.45, 5.61], [1.99, 4.89, 0.06]], "In": [[4.3, 2.94, 3.68], [3.56, 3.58, 8.36], [1.02, 3.24, 2.53], [3.74, 6.78, 9.33], [7.11, 3.86, 2.28], [9.55, 1.24, 2.16], [2.37, 8.72, 6.35], [4.43, 5.82, 2.07], [9.16, 9.76, 5.06], [9.7, 1.92, 7.62], [4.44, 10.09, 3.27], [4.14, 2.34, 0.46], [0.51, 4.78, 8.11], [2.74, 10.21, 9.55], [0.76, 1.84, 10.49], [6.06, 8.85, 6.27], [6.66, 0.68, 1.36], [7.2, 6.2, 9.95], [9.74, 3.92, 4.98], [1.05, 0.41, 3.8], [8.72, 8.97, 1.62]], "O": [[8.81, 4.79, 3.28], [6.81, 9.94, 7.93], [6.39, 5.85, 2.68], [6.95, 2.62, 0.58], [0.3, 4.77, 1.17], [10.03, 10.2, 3.27], [9.78, 0.23, 6.49], [2.31, 4.95, 6.78], [4.96, 4.78, 7.11], [0.99, 4.53, 4.2], [5.59, 7.07, 5.16], [4.15, 10.83, 7.98], [9.7, 3.66, 8.75], [3.04, 2.45, 6.69], [8.58, 10.81, 0.87], [2.32, 2.26, 4.14], [10.35, 5.97, 5.61], [9.75, 9.23, 9.05], [7.11, 4.39, 8.83], [6.2, 3.47, 4.71], [1.56, 3.58, 9.46], [6.36, 9.54, 2.18], [0.8, 1.21, 1.79], [5.96, 1.89, 6.91], [2.39, 7.2, 4.99], [4.93, 2.37, 9.41], [4.25, 9.59, 5.44], [1.81, 10.72, 5.83], [2.52, 3.45, 1.16], [8.28, 5.05, 0.49], [7.62, 7.37, 8.17], [1.39, 8.98, 0.18], [3.87, 7.44, 7.32], [0.2, 3.26, 6.53], [2.66, 1.06, 10.52], [8.31, 2.72, 6.09], [2.3, 9.74, 3.15], [7.58, 1.77, 3.08], [1.61, 6.35, 9.62], [7.15, 10.46, 5.1], [3.76, 4.85, 9.99], [2.63, 6.32, 1.26], [1.46, 9.05, 8.29], [0.47, 7.19, 2.86], [0.32, 0.78, 8.71], [7.42, 8.36, 10.69], [9.78, 2.47, 0.42], [9.91, 7.51, 0.46], [10.22, 6.49, 8.46], [4.12, 8.29, 2.04], [5.77, 10.68, 10.5], [4.03, 8.69, 9.98], [5.0, 3.76, 1.9], [8.0, 8.02, 5.47], [7.91, 1.53, 8.95], [10.49, 8.6, 6.38], [4.83, 1.07, 4.6], [10.4, 2.23, 3.84], [7.88, 5.43, 5.99], [4.66, 1.03, 2.06], [5.42, 6.69, 0.08], [8.62, 7.35, 2.86], [3.79, 4.98, 4.1]], "Sn": [[3.93, 5.99, 5.83], [8.32, 3.2, 10.11], [2.03, 8.16, 1.9], [6.73, 3.92, 6.85], [5.99, 0.81, 8.71], [9.74, 5.97, 1.77], [0.26, 7.85, 9.76], [6.87, 1.55, 5.02], [9.19, 7.03, 6.84], [7.35, 6.46, 4.26], [5.48, 8.73, 0.48], [3.66, 0.66, 6.19]]}}, "density": {"method": "The volume that VASP's r²SCAN+rVV10 gave after the learned potential's quench.", "known_error": "It was 4% from the measured density (root mean square) in 45 oxide glasses and dense films.", "g_per_cm3": 6.71}, "thermal_conductivity": {"method": "Calculated by the harmonic theory of Allen and Feldman, in r²SCAN+rVV10 without spin, by our plane-wave PAW DFT code. That relaxed the cell's atoms again at its volume, to 0.003 eV/Å, and found its force constants by perturbation theory, at 500 eV and Γ. They were interpolated to 4×4×4 wavevectors, with the long-ranged forces of the Born charges. A mode's diffusivity sums its couplings to the others by the heat flux, and we gave that sum's delta function a Gaussian's standard deviation of 1 meV, which is four spacings of the lower half of the modes. The modes have Bose–Einstein statistics, and the structure is frozen at every temperature. Anharmonicity, the long free paths of sound waves, any electrons' heat and a film's interfaces are left out.", "known_error": "It usually reads low, and it failed its check on films. For about 55 bulk oxide glasses at room temperature, it gave a median 0.8 of the measured value, and 0.65 to 1.1 for eight in ten. About a quarter of those were measured as diffusivities, which we multiplied by our own heat capacities. For 19 oxide and nitride films the median was 0.8 too, but that range was 0.5 to 1.6, and it predicted the changes between one laboratory's films no better than assuming none. In–Zn and In–Ga–Zn oxides read 0.45 to 0.75, and no oxide of Hf or Zr could be checked. Other temperatures are nearly unchecked, and the cold values can be much lower still, as Si₃N₄'s was at 100 K.", "at_300_k_w_per_m_k": 0.816, "along_x_y_and_z_at_300_k_w_per_m_k": [0.808, 0.842, 0.799], "by_temperature_w_per_m_k": {"100 K": 0.442, "150 K": 0.59, "200 K": 0.694, "250 K": 0.766, "300 K": 0.816, "400 K": 0.877, "500 K": 0.91, "600 K": 0.929}}, "dielectric_response": {"method": "Perturbation theory in r²SCAN+rVV10 by our DFT code, on a shifted 2×2×2 mesh, with the ions' part from the harmonic modes at Γ. One soft mode can dominate that part in a cell.", "known_error": "These weren't themselves checked against measurements. In 356 oxide cells both constants were a median 2% above those of a method in VASP, whose static constant erred by about 25% against measured oxides. That one was 1.6 to 1.8 times too high for five of nine films with much La or Zr, and only 0.4 to 0.6 of the four highest measured constants, those of Nb₂O₅, SrTa₂O₆, LaLuO₃ and a bismuth borate.", "electronic_dielectric_constant": 4.37, "static_dielectric_constant": 15.8, "mean_born_charges_e": {"Ga": 3.02, "In": 3.32, "O": -2.13, "Sn": 4.08}}, "run_times": ["r²SCAN+rVV10 relaxation, perturbation theory with a field and Allen–Feldman sums in our DFT code (101 atoms): 630 s on 16 vCPUs (AMD EPYC)."]}